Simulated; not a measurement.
{"formula": "Cu3Au12Al", "space_group": "P4/mmm", "property": "plasma frequency and Fermi velocity", "method": {"name": "r²SCAN", "program": "The DFT code and BoltzTraP2 26.3.1", "known_error": "In our tests on 28 metals, its plasma frequencies missed the measured ones by 13% in the median and were mostly too high, most of all in the magnets Fe and FeSn, at 1.7 and 2.6 times the measured."}, "notes": ["BoltzTraP2 interpolated the bands from 540 irreducible k-points. The sums over the Fermi surface are at 300 K, without spin–orbit coupling. The plasma frequency is Drude's, unscreened. All electrons are taken to have one mean free path λ, which isn't calculated. Correlations that make electrons heavier are left out."], "values": {"plasma_frequency_eV": 6.54, "rms_fermi_velocity_1e5_m_per_s": 9.53, "resistivity_times_mean_free_path_1e-16_ohm_m2": 11.4, "lowest_plasma_frequency_eV": 6.54, "highest_plasma_frequency_eV": 6.55, "resistivity_times_mean_free_path_along_best_axis_1e-16_ohm_m2": 11.2, "resistivity_times_mean_free_path_along_worst_axis_1e-16_ohm_m2": 12.0}, "structure": {"cell": {"a": 4.029, "c": 16.047}, "sites": [["Cu", "1a", 0, 0, 0], ["Cu", "2g", 0, 0, 0.2468], ["Au", "1c", 0.5, 0.5, 0], ["Au", "1d", 0.5, 0.5, 0.5], ["Au", "2h", 0.5, 0.5, 0.2483], ["Au", "4i", 0, 0.5, 0.1239], ["Au", "4i", 0, 0.5, 0.3735], ["Al", "1b", 0, 0, 0.5]], "relaxed_in": "r²SCAN", "starting_structure": "a calculated one from the Alexandria database"}, "ground_state": {"method": "r²SCAN", "program": "dft", "energy_above_hull_meV_per_atom": 36, "magnetic_order": "none"}, "notes_on_the_results": {"notes": ["The plasma frequency is 6.55 eV in the ab plane and 6.54 along c, with a root mean square of 6.54. On their own k-mesh, these sums have 0.29 states per eV and atom at the Fermi level.", "The resistivity times λ is 11.2 × 10⁻¹⁶ Ω m² in the ab plane and 12.0 along c, with a harmonic mean of 11.4."]}, "run_times": {"this_property": ["r²SCAN single point with band energies, 7 runs (16 atoms, 196 k-points): from 15 s (bands at 40 k-points) to 68 s (bands at 320 k-points) on 16 vCPUs, summing to 5.0 min.", "BoltzTraP2, band interpolation and Boltzmann transport, 4 runs (16 atoms, 10 bands): from 11 s (40 irreducible k-points) to 19 s (540 irreducible k-points) on 4 vCPUs (AMD EPYC), summing to 56 s.", "Together these used 83 vCPU-minutes."]}}